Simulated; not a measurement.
{"formula": "C14H10N6O4Zn", "space_group": "Cc", "property": "orbital make-up of the electronic states", "method": {"name": "r²SCAN+rVV10, with Löwdin's projections of the states", "program": "our DFT code", "known_error": "In our tests on 61 crystals, our DFT code and VASP agreed within 0.05 eV on a centre and 1 point on a share nine times in ten, but another choice of orbitals often changes a share by 10 to 60% of itself, and typically moves a centre by 0.1 eV, or by 0.3 for an early metal's d and 0.7 for a metal's p."}, "notes": ["Our DFT code projects the states on free atoms' orbitals, made orthogonal by Löwdin's method, and our own script averages over energy, so counts and shares are approximate.", "A shell's centre is the mean energy of the middle 80% of its filled states, over all its element's atoms, and its marks are the means around their 10% and 90% points. Its count includes its share of the bonds, so a formally empty shell has one too.", "In our tests against measurement (in arXiv:1505.05245 and arXiv:2007.11150), r²SCAN put the d states of Zn and Cd 1.6 to 3.2 eV too high.", "Energies are from the valence-band top, and states are counted down to −12 eV, or −17 for Zn 3d. A shell may have gaps between its marks, so its centre is a mean and needn't be a level. Weight in a distant band can pull a mark far out, and the centre too.", "The shares of the highest filled and the lowest empty state are means over any states that are degenerate with them. Those within 0.3 eV can differ, since a flatter band nearby can outweigh that state.", "The rest of the states lies in shells that aren't named, such as most elements' outer s, or in no orbital, as between the atoms. Most metals' empty p shells aren't projected on, so their neighbours' counts and shares take in part of that weight.", "The remaining notes are on the crystal's structure and ground state.", "The gap in r²SCAN+rVV10 is typically 20 to 30% too narrow, by our tests."], "caution": "Some of these results are doubtful; see the notes after them.", "values": {"filled_shells": {"Zn 3d": {"electrons_per_atom": 10.0, "centre_eV": -3.97, "lower_mark_eV": -5.2, "upper_mark_eV": -2.0}, "C 2p": {"electrons_per_atom": 2.7, "centre_eV": -4.63, "lower_mark_eV": -9.8, "upper_mark_eV": -0.4}, "O 2p": {"electrons_per_atom": 4.7, "centre_eV": -3.47, "lower_mark_eV": -7.3, "upper_mark_eV": -0.6}, "N 2p": {"electrons_per_atom": 3.3, "centre_eV": -4.91, "lower_mark_eV": -10.4, "upper_mark_eV": -0.9}, "H 1s": {"electrons_per_atom": 0.7, "centre_eV": -5.87, "lower_mark_eV": -10.4, "upper_mark_eV": -2.9}}, "shares_within_0.3_eV_of_the_valence_band_top_percent": {"C 2p": 51, "O 2p": 24, "N 2p": 18, "Zn 3d": 5, "the rest": 2}, "shares_within_0.3_eV_of_the_conduction_band_bottom_percent": {"C 2p": 45, "N 2p": 36, "O 2p": 14, "the rest": 4}, "shares_of_the_highest_filled_state_percent": {"O 2p": 63, "Zn 3d": 11, "N 2p": 11, "C 2p": 7, "the rest": 8}, "shares_of_the_lowest_empty_state_percent": {"C 2p": 49, "N 2p": 30, "O 2p": 16, "the rest": 4}}, "structure": {"cell": {"a": 14.272, "b": 12.261, "c": 9.105, "beta": 108.39}, "sites": [["Zn", "4a", 0.0001, 0.1264, 0.0019], ["C", "4a", 0.0033, 0.3973, 0.1911], ["C", "4a", 0.0413, 0.0408, 0.3085], ["C", "4a", 0.0851, 0.2485, 0.6831], ["C", "4a", 0.1258, 0.3015, 0.5843], ["C", "4a", 0.1334, 0.2615, 0.8417], ["C", "4a", 0.2112, 0.3667, 0.6391], ["C", "4a", 0.2196, 0.3249, 0.8956], ["C", "4a", 0.26, 0.3797, 0.7952], ["C", "4a", 0.3184, 0.0126, 0.0885], ["C", "4a", 0.3298, 0.0911, 0.5327], ["C", "4a", 0.4012, 0.056, 0.1959], ["C", "4a", 0.4199, 0.1479, 0.5828], ["C", "4a", 0.4483, 0.4806, 0.2059], ["C", "4a", 0.4919, 0.0007, 0.7468], ["O", "4a", 0.0756, 0.0128, 0.4466], ["O", "4a", 0.0754, 0.1144, 0.2424], ["O", "4a", 0.4111, 0.4883, 0.5696], ["O", "4a", 0.4166, 0.403, 0.2681], ["N", "4a", 0.1126, 0.2233, 0.9697], ["N", "4a", 0.1799, 0.2578, 0.0943], ["N", "4a", 0.2443, 0.3185, 0.0527], ["N", "4a", 0.2689, 0.1593, 0.4273], ["N", "4a", 0.3151, 0.2504, 0.4124], ["N", "4a", 0.4058, 0.2452, 0.5052], ["H", "4a", 0.0186, 0.2006, 0.6398], ["H", "4a", 0.0542, 0.4624, 0.8315], ["H", "4a", 0.0731, 0.3543, 0.2269], ["H", "4a", 0.0906, 0.2931, 0.4608], ["H", "4a", 0.1964, 0.1481, 0.3586], ["H", "4a", 0.2401, 0.4069, 0.5563], ["H", "4a", 0.2483, 0.0549, 0.0505], ["H", "4a", 0.3046, 0.3505, 0.1377], ["H", "4a", 0.3245, 0.4308, 0.8394], ["H", "4a", 0.3969, 0.1367, 0.2421]], "relaxed_in": "r²SCAN+rVV10", "starting_structure": "a measured one from the Crystallography Open Database"}, "ground_state": {"method": "r²SCAN+rVV10", "program": "our DFT code", "energy_above_hull_meV_per_atom": 236, "magnetic_order": "none"}, "notes_on_the_results": {"notes": ["What a shell has below the lowest energy that is counted, as in the 2s bands of N, O and F, is left out, so its count can be short. That limit may run through a band here, so the marks and centres of N 2p and H 1s may depend on it."]}, "run_times": {"this_property": ["Our DFT code, r²SCAN+rVV10 single point with density of states (70 atoms, 3×3×3 k-mesh, 252-point k-mesh for the density of states): 4.1 min on 16 vCPUs (AMD EPYC)."]}}